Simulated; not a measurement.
{"material": "amorphous As₅Te₅₀S₄₅", "nominal_atomic_percent": {"As": 5.0, "S": 45.0, "Te": 50.0}, "how_its_cells_were_made": "A learned potential (a NEP) cooled 6 melts of about 100 atoms (starting temperature 1200 K) at 0.7 K/ps, under 0.3 GPa, and another, PET-MAD, annealed them. VASP, in r²SCAN+rVV10 without spin, then relaxed each glass's atoms and volume at 0 K. The melts were cooled under a load, which was chosen to bring six trial glasses near their measured densities. So fast a quench leaves more disorder than a real glass has, and the composition may really crystallise or unmix.", "cell": "Number 1 of 6. One cell's values scatter about the glass's.", "atoms_in_the_cell": {"As": 4, "S": 44, "Te": 49}, "structure": {"method": "A learned potential's quench, last relaxed in r²SCAN+rVV10 by our DFT code.", "cubic_cell_side_angstrom": 14.493, "positions_angstrom": {"As": [[10.16, 13.97, 0.93], [4.21, 4.32, 7.73], [2.64, 8.24, 1.46], [1.01, 4.54, 13.86]], "S": [[1.28, 13.03, 4.56], [3.82, 3.18, 3.88], [3.8, 10.12, 2.21], [12.91, 10.95, 6.11], [1.21, 13.49, 9.53], [12.1, 13.5, 11.01], [1.23, 6.79, 7.5], [2.03, 4.79, 1.35], [7.49, 1.64, 9.75], [1.34, 4.0, 9.31], [11.49, 3.61, 0.72], [8.24, 7.66, 3.31], [9.16, 0.88, 13.92], [8.65, 12.24, 0.74], [2.94, 4.44, 12.59], [11.82, 10.78, 0.5], [5.03, 12.67, 0.21], [12.47, 10.4, 9.96], [5.29, 6.27, 2.49], [5.37, 5.65, 6.11], [1.63, 2.27, 10.25], [3.16, 7.93, 13.81], [6.54, 14.01, 5.29], [10.83, 0.85, 8.42], [4.02, 11.46, 5.2], [7.0, 8.35, 12.21], [12.72, 1.62, 8.72], [9.56, 10.53, 11.93], [0.73, 2.27, 13.92], [6.75, 12.48, 3.92], [5.96, 10.86, 4.95], [6.23, 8.02, 3.04], [13.08, 0.52, 2.39], [6.93, 4.69, 11.61], [7.72, 10.18, 12.81], [4.59, 14.24, 10.4], [11.01, 11.49, 5.52], [0.65, 9.38, 1.29], [10.18, 2.89, 5.2], [6.4, 13.41, 13.42], [4.76, 2.37, 7.34], [9.47, 0.44, 2.81], [14.17, 7.98, 12.58], [12.42, 12.33, 9.35]], "Te": [[8.55, 14.06, 6.65], [9.29, 10.01, 6.43], [3.14, 0.98, 4.63], [6.47, 5.41, 9.35], [11.16, 9.24, 13.24], [0.38, 6.0, 2.8], [0.59, 2.25, 5.35], [14.09, 10.39, 4.01], [11.1, 2.22, 13.27], [14.19, 11.98, 12.92], [5.14, 8.68, 10.67], [5.83, 5.81, 0.16], [12.31, 6.74, 1.65], [6.0, 2.44, 11.46], [2.58, 0.05, 2.07], [13.4, 6.15, 11.31], [2.46, 8.42, 6.14], [10.6, 6.25, 11.38], [3.47, 10.02, 12.52], [12.27, 4.07, 8.41], [10.0, 10.8, 2.11], [9.24, 7.71, 0.98], [8.43, 11.9, 8.3], [12.41, 8.04, 4.04], [13.26, 2.93, 2.45], [2.49, 13.56, 11.56], [6.07, 12.5, 11.17], [2.52, 5.78, 10.69], [8.41, 4.98, 0.52], [10.03, 8.09, 9.38], [0.41, 9.84, 10.91], [14.1, 8.42, 8.38], [9.92, 0.29, 10.63], [5.89, 10.43, 1.09], [4.05, 1.9, 0.6], [11.49, 6.96, 7.33], [1.55, 11.45, 0.34], [9.19, 4.8, 4.12], [14.21, 14.14, 5.95], [4.2, 12.69, 7.33], [14.19, 1.91, 11.79], [8.3, 3.7, 8.19], [12.42, 3.78, 5.62], [6.2, 3.08, 4.02], [11.58, 14.39, 4.16], [6.6, 1.71, 1.55], [4.97, 7.84, 7.06], [1.9, 11.47, 8.35], [8.78, 6.15, 6.52]]}}, "density": {"method": "The volume that VASP's r²SCAN+rVV10 gave after the learned potential's quench.", "known_error": "It was about 4% under the measured density in 32 chalcogenide glasses and films.", "g_per_cm3": 4.34}, "thermal_conductivity": {"method": "Calculated by the harmonic theory of Allen and Feldman, in r²SCAN+rVV10 without spin, by our plane-wave PAW DFT code. That relaxed the cell's atoms again at its volume, to 0.003 eV/Å, and found its force constants by perturbation theory, at 300 eV and Γ. They were interpolated to 4×4×4 wavevectors, with the long-ranged forces of the Born charges. A mode's diffusivity sums its couplings to the others by the heat flux, and we gave that sum's delta function a Gaussian's standard deviation of 0.38 meV, which is four spacings of the lower half of the modes. The modes have Bose–Einstein statistics, and the structure is frozen at every temperature. Anharmonicity, the long free paths of sound waves, any electrons' heat and a film's interfaces are left out.", "known_error": "It usually reads low, and it failed its check on changes. For about 35 chalcogenide glasses and films at room temperature, it gave a median of about 0.75 of the measured value, and 0.6 to 1.15 for eight in ten. Most bulk selenides read about 0.7, as did Ge₂Sb₂Te₅, the best-measured film, while one laboratory's films and two Te-rich glasses mostly read high. It followed the changes among bulk Ge–Ga–Se glasses, but among like tellurides it did worse than assuming none. Other temperatures are unchecked, and many such glasses soften or crystallise below 600 K.", "cautions": ["Some of these results are doubtful; see the notes after them."], "at_300_k_w_per_m_k": 0.129, "along_x_y_and_z_at_300_k_w_per_m_k": [0.151, 0.125, 0.112], "by_temperature_w_per_m_k": {"100 K": 0.121, "150 K": 0.126, "200 K": 0.128, "250 K": 0.129, "300 K": 0.129, "400 K": 0.13, "500 K": 0.13, "600 K": 0.13}, "notes_on_the_results": {"cautions": ["In this cell, some interpolated modes away from Γ are imaginary, and are left out."]}}, "dielectric_response": {"method": "Perturbation theory in r²SCAN+rVV10 by our DFT code, on one shifted k-point, with the ions' part from the harmonic modes at Γ. One soft mode can dominate that part in a cell.", "known_error": "These weren't checked against measurements, and defect levels in a quenched cell's gap can inflate them. In 99 chalcogenide cells the electronic constant was a median 6% above that of a method in VASP, and the static one 9%. In this cell, the program warned that the k-points may be too few for this response.", "electronic_dielectric_constant": 11.6, "static_dielectric_constant": 21.7, "mean_born_charges_e": {"As": 2.1, "S": -0.92, "Te": 0.65}}, "run_times": ["r²SCAN+rVV10 relaxation, perturbation theory with a field and Allen–Feldman sums in our DFT code (97 atoms): 688 s on 16 vCPUs (AMD EPYC)."]}